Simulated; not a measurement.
{"material": "amorphous SiO₂/largely crystalline HfO₂ with an oxide layer of 50% Lu and 50% Ti", "family": "dipole layers between amorphous silica and largely crystalline hafnia", "design": {"dopant": "Lu", "codopant": "Ti", "share": 50}, "added_cations_1e14_per_cm2": {"Lu": 3.63, "Ti": 3.63}, "method": "Learned potentials made this structure. NEP89 quenched the two films, and PET-MAD relaxed them, and then, with every mass set to 25 u, melted the middle of the stack at 5000 K, held it at 3200 K for 4.5 ps, cooled it to 1400 K in 9 ps and then to 100 K, and relaxed it. r²SCAN at 500 eV (PAW, Γ point, dipole correction) then relaxed it for up to 12 steps, towards 0.12 eV/Å. Atoms tagged 0 stayed where the potentials put them, and those tagged 2 moved as one body. The undoped stacks' and crystalline oxides' values were calculated beforehand in the DFT code, with the same PAW files. A threshold shift is the vacuum step of a blank, which is the same stack with a layer of HfO₂, less this stack's.", "check_against_measurements": "This method missed its check: for six elements, differences between mean shifts were 0.32 V off, where 0.25 was allowed and predicting no change gives 0.44. That supports a large change's direction, and not its size. The other quantities are unchecked. No measured shift was compared for Lu. Measured with Ti alone, in other stacks: about +0.25 V for 1 nm of its oxide (Maeng et al., Applied Physics Letters 96, 082905, 2010).", "limits": "There is no silicon channel, gate metal or fixed charge, and the layer was put at the interface by hand. The potentials have no explicit long-range electrostatics. PET-MAD's energies favour large dipoles more than r²SCAN's do, so it probably exaggerates differences between layers. The slab's free faces can set its gap. The melt's height is fixed by an assumed volume for each oxide, which the added thickness mostly repeats.", "note": "This is one small glass. Its step scatters from glass to glass by 0.6 to 1.2 V, depending on the layer, so only the mean of many is a prediction. A state's shares are as the DFT code divides it among the atoms, and another division would give other shares.", "zero_of_the_shifts": "The blank only adds HfO₂ to HfO₂, which should shift nothing, yet its vacuum step lies 0.26 ± 0.05 V from that of the stack with no layer, for an unknown cause. So the zero of these shifts is unsure by about that much, and those from the blank were mostly more negative than the measured ones. This layer's mean shift is negative from the blank and positive from the stack with no layer, so the calculation doesn't show which way it moves a threshold.", "threshold_shift_of_all_cells_V": {"mean": -0.128, "standard_error": 0.069, "cells": 127, "mean_from_the_stack_with_no_layer": 0.135}, "r2SCAN": {"vacuum_step_hafnia_less_silica_eV": -1.538, "slab_gap_eV": 2.912, "highest_filled_state_shares": {"O": 0.88, "Si": 0.03, "Hf": 0.0, "Lu": 0.09, "Ti": 0.0}, "lowest_empty_state_shares": {"O": 0.2, "Si": 0.0, "Hf": 0.04, "Lu": 0.0, "Ti": 0.75}, "threshold_shift_V": -0.291, "largest_force_left_eV_per_angstrom": 0.403, "dopants": {"Lu": {"effective_coordination_number": 4.8, "oxygen_bond_angstrom": 2.194, "share_of_its_oxygens_on_Si": 0.47, "share_of_its_oxygens_on_Hf": 0.47}, "Ti": {"effective_coordination_number": 4.21, "oxygen_bond_angstrom": 1.865, "share_of_its_oxygens_on_Si": 0.22, "share_of_its_oxygens_on_Hf": 0.67}}, "Si_O_Si_bridges": 42, "oxygens_on_one_Si": 13, "O_O_bonds": 0}, "structure_from_the_learned_potentials": {"cell_angstrom": [10.5, 10.5, 29.0], "elements": "O O Si O O Si O O O O Si Si O Si O O Si Si Si O Si O O O Si Si O O O O Si Si O O O O Si O O O O O Si O Si Si O Si O O O O Si O O O O O O O O Si O Si Si Si O O Si O O O O O Hf O O O O O O Hf Hf Hf Hf O Hf Hf O O O O O O O Hf O Hf O O O O O O Hf O Hf Hf O O Hf O Hf O O O O O Hf Hf Hf O O Hf O O O Hf O O O Hf Hf O O Hf O O O O Hf Hf O O Lu O O Lu O O O O Lu O Ti O O Lu O Ti Ti O Ti O O O", "tags": "1001110011011110011100101001010001101000000101000011000101100111111101012112212121111221111122222121122112221122212211111111222211122122121122221111111111111111111111", "positions_angstrom": [[10.235, 4.807, 11.327], [4.109, 6.675, 7.403], [1.584, 4.051, 7.926], [7.776, 9.14, 10.016], [8.874, 0.779, 9.915], [1.054, 5.507, 10.646], [2.352, 7.379, 5.65], [8.678, 5.124, 7.543], [5.355, 4.013, 10.826], [8.756, 3.322, 9.608], [1.629, 8.667, 6.37], [8.834, 5.42, 11.982], [8.738, 4.436, 13.284], [1.142, 8.294, 9.54], [4.633, 2.045, 12.173], [1.655, 8.47, 7.997], [7.398, 9.168, 8.459], [3.435, 9.378, 11.392], [5.772, 2.49, 10.99], [2.095, 2.82, 12.341], [3.836, 0.393, 6.228], [2.869, 3.189, 7.458], [2.716, 0.17, 12.127], [0.127, 3.354, 7.762], [1.791, 6.272, 13.691], [7.943, 5.652, 6.179], [7.91, 9.407, 5.359], [10.466, 9.294, 9.956], [6.96, 10.434, 7.539], [0.626, 6.778, 9.761], [5.672, 6.67, 7.823], [6.789, 10.482, 5.918], [5.194, 10.15, 5.678], [3.057, 1.712, 10.069], [4.397, 9.96, 10.205], [5.534, 3.272, 6.584], [9.105, 9.841, 10.656], [0.074, 8.82, 5.882], [6.182, 8.06, 8.519], [6.534, 6.389, 6.492], [7.602, 4.289, 5.307], [2.514, 9.981, 5.976], [3.943, 3.288, 6.229], [2.352, 8.487, 10.599], [9.007, 8.393, 6.085], [1.979, 3.813, 15.542], [3.984, 0.674, 7.834], [2.973, 6.073, 6.397], [8.116, 2.613, 7.21], [3.692, 1.853, 5.474], [7.255, 2.285, 11.526], [1.71, 4.457, 9.572], [9.042, 3.619, 8.058], [3.614, 4.779, 5.575], [7.008, 1.477, 5.274], [4.249, 8.62, 12.527], [8.846, 6.849, 5.532], [1.782, 6.033, 12.048], [7.653, 5.325, 10.895], [8.65, 8.45, 7.683], [5.913, 5.393, 8.791], [4.241, 0.831, 9.372], [9.786, 2.063, 11.862], [8.704, 2.142, 10.732], [2.966, 1.71, 11.691], [6.103, 5.392, 10.433], [9.045, 6.912, 12.451], [5.397, 6.519, 11.324], [7.038, 2.917, 6.044], [5.607, 1.661, 9.628], [1.665, 5.462, 7.148], [3.375, 3.547, 14.712], [0.462, 6.036, 23.72], [5.497, 6.028, 20.179], [0.518, 4.28, 19.749], [8.102, 7.777, 21.711], [5.382, 0.781, 21.906], [0.819, 7.484, 14.39], [8.146, 2.525, 23.665], [2.408, 0.72, 18.238], [0.456, 2.536, 23.725], [1.144, 1.019, 16.467], [0.599, 7.736, 19.423], [6.109, 5.239, 18.436], [5.053, 6.965, 13.227], [0.455, 9.538, 23.726], [6.854, 4.276, 23.292], [5.829, 7.928, 19.708], [4.286, 7.422, 18.381], [1.867, 2.668, 19.7], [2.384, 2.67, 16.787], [1.961, 7.708, 17.537], [8.102, 4.274, 21.707], [8.146, 9.522, 23.671], [5.381, 4.281, 21.902], [1.604, 7.787, 23.297], [0.131, 0.784, 21.909], [0.954, 0.724, 19.8], [2.852, 7.792, 21.71], [8.276, 2.912, 16.184], [7.573, 1.002, 18.259], [8.102, 0.773, 21.713], [5.381, 7.784, 21.905], [9.846, 2.461, 20.075], [3.354, 9.296, 17.936], [0.129, 7.786, 21.91], [4.266, 2.532, 22.192], [6.852, 7.777, 23.296], [7.147, 9.502, 19.637], [8.547, 6.705, 15.572], [1.602, 0.786, 23.3], [8.151, 6.021, 23.666], [9.517, 2.531, 22.194], [4.624, 9.702, 19.856], [5.705, 2.53, 23.72], [2.897, 9.538, 23.67], [1.889, 5.875, 19.342], [7.281, 3.769, 18.798], [3.526, 2.578, 18.518], [8.648, 9.707, 18.303], [8.779, 2.753, 18.054], [4.85, 9.551, 16.733], [5.061, 1.342, 17.966], [5.992, 0.81, 19.701], [2.853, 4.284, 21.707], [2.902, 6.036, 23.661], [2.9, 2.539, 23.668], [9.519, 6.03, 22.194], [10.079, 8.271, 17.735], [7.634, 9.295, 16.572], [9.995, 6.087, 20.094], [9.515, 9.533, 22.197], [6.851, 0.776, 23.297], [3.318, 6.538, 14.106], [5.709, 6.03, 23.716], [4.269, 6.033, 22.188], [10.256, 0.838, 17.96], [0.131, 4.281, 21.908], [9.871, 9.574, 20.022], [2.139, 9.776, 16.189], [1.607, 4.284, 23.295], [4.265, 9.534, 22.195], [5.704, 9.529, 23.723], [2.852, 0.79, 21.713], [7.593, 4.55, 15.065], [4.714, 2.362, 20.153], [9.076, 9.721, 12.251], [0.21, 3.275, 13.123], [4.185, 4.516, 18.191], [6.499, 7.772, 14.4], [5.77, 4.768, 13.751], [1.82, 9.329, 19.664], [9.002, 8.379, 13.796], [10.279, 4.049, 17.99], [7.078, 7.407, 16.206], [1.224, 4.874, 14.347], [10.269, 9.809, 15.504], [6.222, 0.568, 16.352], [0.798, 2.571, 15.128], [2.949, 6.032, 17.901], [4.879, 3.192, 13.881], [7.046, 7.161, 18.282], [0.768, 8.458, 16.05], [6.24, 5.67, 16.421], [2.152, 5.123, 16.585], [5.819, 2.124, 14.911]]}, "structure_after_r2SCAN": {"cell_angstrom": [10.5, 10.5, 29.0], "elements": "O O Si O O Si O O O O Si Si O Si O O Si Si Si O Si O O O Si Si O O O O Si Si O O O O Si O O O O O Si O Si Si O Si O O O O Si O O O O O O O O Si O Si Si Si O O Si O O O O O Hf O O O O O O Hf Hf Hf Hf O Hf Hf O O O O O O O Hf O Hf O O O O O O Hf O Hf Hf O O Hf O Hf O O O O O Hf Hf Hf O O Hf O O O Hf O O O Hf Hf O O Hf O O O O Hf Hf O O Lu O O Lu O O O O Lu O Ti O O Lu O Ti Ti O Ti O O O", "tags": "1001110011011110011100101001010001101000000101000011000101100111111101012112212121111221111122222121122112221122212211111111222211122122121122221111111111111111111111", "positions_angstrom": [[10.419, 4.967, 11.29], [4.109, 6.675, 7.403], [1.584, 4.051, 7.926], [7.803, 9.328, 9.995], [9.163, 0.91, 9.846], [1.277, 5.555, 10.594], [2.352, 7.379, 5.65], [8.678, 5.124, 7.543], [5.758, 4.213, 11.137], [8.71, 3.412, 9.624], [1.629, 8.667, 6.37], [9.045, 5.746, 11.811], [8.784, 4.791, 13.104], [1.253, 8.374, 9.551], [4.568, 2.27, 11.946], [1.655, 8.47, 7.997], [7.398, 9.168, 8.459], [3.521, 9.671, 11.367], [5.784, 2.607, 10.836], [1.939, 3.007, 12.182], [3.836, 0.393, 6.228], [2.869, 3.189, 7.458], [2.717, 0.396, 12.13], [0.127, 3.354, 7.762], [2.132, 6.47, 13.469], [7.943, 5.652, 6.179], [7.91, 9.407, 5.359], [10.505, 9.284, 9.924], [6.96, 10.434, 7.539], [0.839, 6.838, 9.755], [5.672, 6.67, 7.823], [6.789, 10.482, 5.918], [5.194, 10.15, 5.678], [2.874, 1.822, 9.971], [4.531, 10.343, 10.266], [5.534, 3.272, 6.584], [9.199, 9.955, 10.577], [0.074, 8.82, 5.882], [6.182, 8.06, 8.519], [6.534, 6.389, 6.492], [7.602, 4.289, 5.307], [2.514, 9.981, 5.976], [3.943, 3.288, 6.229], [2.484, 8.75, 10.54], [9.007, 8.393, 6.085], [2.462, 4.065, 15.156], [3.984, 0.674, 7.834], [2.973, 6.073, 6.397], [8.116, 2.613, 7.21], [3.692, 1.853, 5.474], [7.184, 2.023, 11.312], [1.821, 4.458, 9.531], [9.042, 3.619, 8.058], [3.614, 4.779, 5.575], [7.008, 1.477, 5.274], [4.395, 8.944, 12.467], [8.846, 6.849, 5.532], [2.158, 6.109, 11.869], [7.883, 5.712, 10.683], [8.65, 8.45, 7.683], [5.913, 5.393, 8.791], [4.164, 1.094, 9.313], [9.635, 2.279, 11.982], [8.726, 2.19, 10.711], [2.884, 1.924, 11.599], [6.295, 5.606, 10.396], [9.39, 7.222, 12.239], [5.535, 6.777, 11.171], [7.038, 2.917, 6.044], [5.389, 2.168, 9.355], [1.665, 5.462, 7.148], [3.688, 3.971, 14.054], [1.047, 6.379, 23.189], [6.154, 6.384, 19.758], [1.123, 4.6, 19.221], [8.687, 8.12, 21.18], [5.967, 1.125, 21.375], [1.18, 7.746, 14.048], [8.732, 2.868, 23.135], [3.138, 1.002, 17.766], [1.042, 2.879, 23.194], [1.876, 1.222, 16.019], [1.272, 8.039, 18.948], [6.722, 5.58, 18.05], [5.348, 7.335, 13.064], [1.04, 9.882, 23.196], [7.439, 4.62, 22.762], [6.491, 8.289, 19.253], [4.96, 7.747, 17.941], [2.478, 2.991, 19.134], [3.193, 2.874, 16.186], [2.649, 7.992, 17.049], [8.687, 4.618, 21.177], [8.731, 9.865, 23.141], [5.966, 4.625, 21.372], [2.189, 8.13, 22.766], [0.717, 1.127, 21.378], [1.652, 1.009, 19.318], [3.437, 8.136, 21.18], [8.86, 2.928, 15.58], [8.279, 1.321, 17.768], [8.687, 1.117, 21.182], [5.966, 8.128, 21.374], [10.409, 2.858, 19.539], [4.082, 9.594, 17.429], [0.714, 8.13, 21.38], [4.851, 2.876, 21.661], [7.438, 8.12, 22.765], [7.808, 9.836, 19.09], [8.901, 6.902, 15.25], [2.187, 1.13, 22.77], [8.736, 6.364, 23.135], [10.102, 2.874, 21.664], [5.28, 10.058, 19.361], [6.29, 2.873, 23.189], [3.483, 9.881, 23.14], [2.523, 6.21, 18.887], [7.994, 4.142, 18.041], [4.188, 2.909, 17.992], [9.332, 10.026, 17.768], [9.5, 3.035, 17.459], [5.667, 9.961, 16.378], [5.824, 1.806, 17.427], [6.655, 1.139, 19.172], [3.438, 4.628, 21.176], [3.488, 6.38, 23.13], [3.485, 2.883, 23.138], [10.104, 6.374, 21.663], [10.769, 8.561, 17.245], [8.368, 9.619, 15.998], [10.608, 6.418, 19.57], [10.1, 9.877, 21.667], [7.436, 1.12, 22.767], [3.625, 6.819, 13.962], [6.294, 6.374, 23.186], [4.855, 6.377, 21.658], [10.974, 1.15, 17.508], [0.716, 4.625, 21.378], [10.519, 9.896, 19.512], [2.914, 10.007, 15.693], [2.192, 4.627, 22.764], [4.85, 9.877, 21.665], [6.289, 9.873, 23.193], [3.437, 1.134, 21.183], [7.699, 4.648, 14.867], [5.342, 2.67, 19.638], [9.176, 9.97, 12.166], [0.142, 3.515, 13.172], [4.812, 4.845, 17.834], [6.915, 8.158, 14.081], [6.038, 5.345, 13.522], [2.482, 9.639, 19.161], [9.37, 8.636, 13.695], [10.933, 4.388, 17.431], [7.509, 7.726, 15.847], [1.481, 5.143, 14.183], [11.024, 10.211, 15.157], [7.016, 1.067, 15.819], [1.26, 2.831, 14.94], [3.591, 6.331, 17.439], [5.254, 3.738, 13.338], [7.698, 7.459, 17.86], [1.454, 8.762, 15.632], [6.536, 6.062, 16.083], [2.756, 5.295, 16.261], [6.295, 2.844, 14.507]]}, "run_times": ["melt and quench of 2 cells with the learned potential PET-MAD, 64 runs (166 atoms): 2,174 to 5,168 s each on 4 vCPUs (AMD EPYC, Intel Xeon).", "r²SCAN relaxation, 128 runs (166 atoms): 127 to 1,199 s each on 16 vCPUs (AMD EPYC, Intel Xeon).", "HSE06 single point, 3 runs (166 atoms): 508 to 997 s each on 16 vCPUs (AMD EPYC, Intel Xeon)."]}